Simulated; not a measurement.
{"formula": "ZnAl2Se3S", "space_group": "P1", "property": "dielectric response", "method": {"name": "r²SCAN perturbation theory, at 0 K", "program": "dft", "known_error": "In our tests against measurements, in r²SCAN, electronic permittivities of main-group and closed-shell compounds were typically 4% too high (65 crystals), and static ones under 20 were 4% off (85, mostly measured at room temperature)."}, "notes": ["The indices and the reflectance, at normal incidence, hold well below the gap and above the vibrations, and the polarisability is by Clausius and Mossotti's relation. A single permittivity is a mean over directions, and the single index and the reflectance follow from the mean electronic permittivity. The principal indices are listed lowest first, and the birefringence is their spread.", "Tensors have x along a and y in the plane of a and b, and a Born tensor is that of the atom at its site's listed position, with a row for each direction of the field. An element's sites are numbered in the structure's order.", "The listed frequencies are harmonic, at Γ and transverse, with each degenerate set given once. Stability away from Γ wasn't calculated.", "The static permittivity is for a cell that keeps its shape, so it leaves out any part from a piezoelectric strain.", "The remaining notes are on the crystal's structure and ground state.", "The gap in r²SCAN is typically 20 to 30% too narrow, by our tests."], "caution": "Some of these results are doubtful; see the notes after them.", "values": {"static_permittivity": 8.12, "electronic_permittivity": 5.41, "ionic_permittivity": 2.71, "refractive_index": 2.33, "principal_refractive_indices": [2.318, 2.327, 2.333], "birefringence": 0.015, "reflectance_below_the_gap": 0.159, "electronic_polarisability_Å3_per_formula_unit": 23.2, "static_permittivity_tensor": [[8.1, -0.11, 0.13], [-0.11, 8.08, -0.09], [0.13, -0.09, 8.16]], "electronic_permittivity_tensor": [[5.41, -0.03, 0], [-0.03, 5.41, 0.02], [0, 0.02, 5.42]], "born_charges_e": [{"site": "Zn", "mean": 2.04, "tensor": [[2.15, -0.26, -0.02], [0.21, 2.2, -0.03], [-0.04, -0.04, 1.78]]}, {"site": "Al1", "mean": 2.53, "tensor": [[2.68, 0.41, 0.02], [-0.44, 2.6, 0.02], [0.04, 0.04, 2.3]]}, {"site": "Al2", "mean": 2.52, "tensor": [[2.26, -0.01, 0], [0.02, 2.26, 0], [0.03, -0.04, 3.04]]}, {"site": "Se1", "mean": -1.68, "tensor": [[-1.76, -0.41, -0.46], [-0.32, -1.61, 0.26], [-0.46, 0.37, -1.69]]}, {"site": "Se2", "mean": -1.7, "tensor": [[-1.64, 0.34, -0.37], [0.44, -1.77, -0.48], [-0.37, -0.42, -1.7]]}, {"site": "Se3", "mean": -1.71, "tensor": [[-1.63, 0.36, 0.28], [0.43, -1.78, 0.52], [0.29, 0.44, -1.71]]}, {"site": "S", "mean": -2.0, "tensor": [[-2.05, -0.43, 0.54], [-0.34, -1.91, -0.29], [0.5, -0.35, -2.03]]}], "infrared_active_frequencies_cm-1": [88, 95, 108, 131, 141, 145, 177, 197, 201, 210, 248, 276, 332, 341, 368, 375, 414, 417], "permittivity_that_each_adds": [0.14, 0.16, 0.02, 0.04, 0.05, 0.05, 0.09, 0.25, 0.12, 0.16, 0.05, 0.07, 0.47, 0.3, 0.04, 0.24, 0.15, 0.3], "other_optical_frequencies_cm-1": [], "highest_polar_longitudinal_frequency_cm-1": 458}, "structure": {"cell": {"a": 5.504, "b": 5.517, "c": 6.625, "alpha": 114.62, "beta": 113.78, "gamma": 90.62}, "sites": [["Zn", "1a", 0, 0, 0], ["Al", "1a", 0.5109, 0.5101, 0.9999], ["Al", "1a", 0.7537, 0.2659, 0.5098], ["Se", "1a", 0.1349, 0.1237, 0.7368], ["Se", "1a", 0.3843, 0.8765, 0.2668], ["Se", "1a", 0.8911, 0.4033, 0.2669], ["S", "1a", 0.63, 0.6201, 0.7523]], "relaxed_in": "r²SCAN", "starting_structure": "a calculated one from the Open Quantum Materials Database"}, "ground_state": {"method": "r²SCAN", "program": "dft", "energy_above_hull_meV_per_atom": 6, "magnetic_order": "none"}, "notes_on_the_results": {"notes": ["The k-mesh may be coarse for the vibrations. It wasn't refined further, since a small error in their forces would change the static permittivity by under 4%.", "Of the 2.71 that the ions add to the mean permittivity, 0.47 comes from the vibration at 332 cm⁻¹ (kinetic energy 75% Al and 24% Se), 0.30 from that at 341 cm⁻¹ (79% Al and 21% Se) and 0.30 from that at 417 cm⁻¹ (53% Al and 46% S). The lowest vibration that adds 0.1 or more is at 88 cm⁻¹ (61% Se and 30% Zn), and adds 0.14. The polar vibrations' mean frequency, weighted by what each adds and taken over inverse squares, is 192 cm⁻¹.", "The lowest optical vibration's kinetic energy is 61% Se and 30% Zn, and the highest one's 53% Al and 46% S."]}, "run_times": {"this_property": ["r²SCAN DFPT Γ-point phonons, permittivity and Born charges with their ground state (7 atoms, 4×4×4 k-mesh, further k-points of its own for the field's response): 45 s on 16 vCPUs (AMD EPYC)."]}}